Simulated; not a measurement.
{"formula": "Tb2SiO4Se", "space_group": "Pbcm", "property": "effective masses", "method": {"name": "r²SCAN without spin–orbit coupling or phonons, as the bare bands' conductivity masses, averaged over each edge's carriers at 300 K", "program": "Our DFT code and BoltzTraP2 26.3.1", "known_error": "We have no test with 4f electrons in the core, and in our tests against HSE06 with spin–orbit coupling, r²SCAN's mean masses were 8% off for the electrons of 12 semiconductors and 13% off for the holes of nine, which were mostly too light."}, "notes": ["A carrier's mass is the harmonic mean over directions.", "The distance to the next band is the least at one k-point, among the states within 0.1 eV of the edge.", "Real 4f levels, which are left out, can lie within the gap, and then take the place of a band edge.", "Coordinates of k are in the reciprocal axes of the conventional cell.", "The remaining notes are on the crystal's structure and ground state.", "Tb is calculated as trivalent, with its 4f electrons held in the core, so their moment and levels are left out. Its PAW file is pslibrary's, regenerated with an added f projector that was set by agreement with VASP.", "Tb's filled 4f level can really lie above the anions' bands, and narrow the gap greatly.", "The gap in r²SCAN is usually too narrow, unless a real 4f level lies inside it."], "structure": {"cell": {"a": 6.026, "b": 6.965, "c": 10.8}, "sites": [["Tb", "4c", 0.1079, 0.25, 0], ["Tb", "4d", 0.3691, 0.5302, 0.25], ["Si", "4c", 0.6122, 0.25, 0], ["O", "8e", 0.2254, 0.57, 0.0321], ["O", "8e", 0.4465, 0.239, 0.62], ["Se", "4d", 0.0763, 0.8773, 0.25]], "relaxed_in": "r²SCAN", "starting_structure": "a measured one from the Crystallography Open Database"}, "values": {"electron_mass_mₑ": 1.4, "electron_masses_by_direction_mₑ": {"along a": 1.2, "along c": 1.4, "along b": 2.1}, "electron_density_of_states_mass_mₑ": 2.9, "effective_density_of_conduction_states_at_300_K_per_cm3": 1.2e+20, "conduction_bottom_at": "zone-boundary point k = (0.5, 0, 0)", "distance_to_the_next_conduction_band_eV": 0.03, "hole_mass_mₑ": 0.96, "hole_masses_by_direction_mₑ": {"along b": 0.33, "along a": 21, "along c": 35}, "hole_density_of_states_mass_mₑ": 5.0, "effective_density_of_valence_states_at_300_K_per_cm3": 2.8e+20, "valence_top_at": "Γ", "distance_to_the_next_valence_band_eV": 0.0}, "ground_state": {"method": "r²SCAN", "program": "our DFT code", "energy_above_hull_meV_per_atom": 0, "magnetic_order_without_4f_moments": "none"}, "notes_on_the_results": {"notes": ["The conduction band comes within 0.02 eV of its bottom at Γ too."]}, "run_times": {"this_property": ["Our DFT code, r²SCAN single point with band energies, 6 runs (32 atoms, 24 k-points): from 14 s (bands at 30 k-points) to 69 s (bands at 320 k-points) on 16 vCPUs (AMD EPYC), summing to 5.1 min.", "Our DFT code, r²SCAN single point with band energies (32 atoms, 24 k-points, bands at 1 k-point): 21 s on 4 vCPUs (AMD EPYC).", "BoltzTraP2, band interpolation and Boltzmann transport (32 atoms, 6 bands, 676 irreducible k-points): 13 s on 4 vCPUs (AMD EPYC).", "Together these used 84 vCPU-minutes."]}}